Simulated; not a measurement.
{"formula": "Ti4CuAu3", "space_group": "P4mm", "property": "relaxed structure and formation energy", "method": {"name": "r²SCAN", "program": "our DFT code", "known_error": "On alloys and other crystals with few anions or none in our tests, it missed measured formation enthalpies by 0.05 eV per atom and volumes by 1.5% on average. Its competing phases and elements may have used any of our builds. Put on one zero, their energies agreed within 0.13 meV per atom in nine of ten, but about one magnetic run in fifty ended in another state."}, "notes": ["A learned potential took the relaxation's first steps, and DFT finished it. No distortion of lower symmetry was looked for, except any that an order of spins or orbitals brings, so the crystal may be unstable against one.", "The values with spin–orbit coupling rest on a further run, with no atom moved. All the others leave it out. In our tests on six compounds, our DFT code and VASP differed by 0.01 eV per atom on average in the coupling's effect on the formation energy.", "The hull is built from a list of measured and predicted phases of these elements, in the same method. Most of those were relaxed by a learned potential and then loosely by DFT, which in a few left the potential's cell as it was.", "In our tests the cohesive energies of 22 transition metals missed by 0.4 eV per atom on average, and a compound carries its elements' errors in proportion.", "The states at the Fermi level are averaged over about 0.1 eV.", "A label such as Ti1 counts that element's sites, in the structure's order.", "The formation energy is relative to ω-Ti (lower in r²SCAN than its usual form), fcc Cu and fcc Au.", "Our list of phases has no other structure of this formula, so none was compared."], "values": {"formation_energy_eV_per_atom": -0.383, "energy_above_hull_meV_per_atom": 18, "cohesive_energy_eV_per_atom": 4.5, "band_gap_eV": 0.0, "states_at_fermi_level_per_eV_per_atom": 0.51, "unenhanced_sommerfeld_coefficient_mJ_per_K2_per_mol_of_atoms": 1.2, "density_g_per_cm3": 10.84, "volume_Å3_per_atom": 16.2, "magnetic_order": "none", "formation_energy_with_spin_orbit_eV_per_atom": -0.408, "band_gap_with_spin_orbit_eV": 0.0, "states_at_fermi_level_with_spin_orbit_per_eV_per_atom": 0.51, "dimensions_of_bonding": 3, "is_polar": true, "nearest_neighbours_Å": {"Ti–Au": 2.67, "Ti–Cu": 2.7}, "neighbours": {"Ti1": "4 Au at 2.73 Å, 8 Ti (4 at 2.83 and 4 at 3.27 Å) and 2 Cu at 3.01 and 3.04 Å", "Ti2": "6 Au (4 at 2.71, 1 at 3.00 and 1 at 3.04 Å) and 8 Ti (4 at 2.86 and 4 at 3.27 Å)", "Ti3": "4 Au (2 at 2.67, 1 at 2.96 and 1 at 3.08 Å), 2 Cu at 2.70 Å and 8 Ti (2 at 2.83, 2 at 2.86 and 4 at 3.27 Å)", "Cu": "6 Ti (4 at 2.70, 1 at 3.01 and 1 at 3.04 Å) and 4 Au at 2.80 Å", "Au1": "6 Ti (4 at 2.67, 1 at 3.00 and 1 at 3.04 Å) and 4 Au at 2.83 Å", "Au2": "6 Ti at 2.71 to 3.08 Å, 2 Cu at 2.80 Å and 2 Au at 2.83 Å"}, "lowest_mixture_of_other_formulas": [{"formula": "TiAu", "space_group": "Pmma", "share_of_atoms": 0.688, "formation_energy_eV_per_atom": -0.478, "structure_is_from": "the Materials Project"}, {"formula": "TiCu2", "space_group": "Cmcm", "share_of_atoms": 0.188, "formation_energy_eV_per_atom": -0.129, "structure_is_from": "the Materials Project"}, {"formula": "Ti3Au", "space_group": "Pm-3n", "share_of_atoms": 0.125, "formation_energy_eV_per_atom": -0.387, "structure_is_from": "the Materials Project"}], "energy_above_that_mixture_meV_per_atom": 18}, "structure": {"cell": {"a": 4.63, "c": 6.047}, "sites": [["Ti", "1a", 0, 0, 0], ["Ti", "1b", 0.5, 0.5, 0.0077], ["Ti", "2c", 0.5, 0, 0.7306], ["Cu", "1a", 0, 0, 0.5021], ["Au", "1b", 0.5, 0.5, 0.5108], ["Au", "2c", 0.5, 0, 0.2405]], "relaxed_in": "r²SCAN", "before_relaxation": {"source": "a calculated one from the Open Quantum Materials Database", "space_group": "P4mm", "cell": {"a": 4.653, "c": 6.083}, "sites": [["Ti", "1a", 0, 0, 0], ["Ti", "1b", 0.5, 0.5, 0.0075], ["Ti", "2c", 0.5, 0, 0.7367], ["Cu", "1a", 0, 0, 0.511], ["Au", "1b", 0.5, 0.5, 0.5149], ["Au", "2c", 0.5, 0, 0.2425]]}}, "notes_on_the_results": {"notes": ["No lower state came from starting with parallel or opposed spins."]}, "run_times": {"relaxation_and_ground_state": ["The learned potential PET-MAD, first guess at the structure, which DFT may not use (8 atoms): 12 s on 4 vCPUs (AMD EPYC).", "Our DFT code, r²SCAN single point, 9 runs: from 11 s (8 atoms, 392 k-points, light settings) to 57 s (16 atoms, 180 k-points, spin-polarised, light settings) on 4 vCPUs (AMD EPYC), summing to 3.8 min.", "Our DFT code, r²SCAN single point, 3 runs (16 atoms, spin-polarised, light settings): from 19 s (200 k-points) to 26 s (180 k-points) on 16 vCPUs (AMD EPYC), summing to 70 s.", "Our DFT code, r²SCAN relaxation (8 atoms, 294 k-points, 6 steps): 28 s on 4 vCPUs (AMD EPYC).", "Our DFT code, r²SCAN single point with band energies (8 atoms, 360 k-points, bands at 174 k-points): 40 s on 4 vCPUs (AMD EPYC).", "Our DFT code, r²SCAN single point with density of states (8 atoms, 245 k-points, 1,960-point k-mesh for the density of states): 21 s on 4 vCPUs (AMD EPYC).", "Our DFT code, r²SCAN+SOC single point with density of states (8 atoms, 245 k-points, 1,960-point k-mesh for the density of states): 38 s on 16 vCPUs (AMD EPYC).", "Together these used 51 vCPU-minutes."]}}